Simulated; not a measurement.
{"formula": "TaNb14Ir", "space_group": "Cmmm", "property": "plasma frequency and Fermi velocity", "method": {"name": "r²SCAN", "program": "The DFT code and BoltzTraP2 26.3.1", "known_error": "In our tests on 28 metals, its plasma frequencies missed the measured ones by 13% in the median and were mostly too high, most of all in the magnets Fe and FeSn, at 1.7 and 2.6 times the measured."}, "notes": ["The sums over the Fermi surface are at 300 K, without spin–orbit coupling. The plasma frequency is Drude's, unscreened. All electrons are taken to have one mean free path λ, which isn't calculated. Correlations that make electrons heavier are left out."], "caution": "Some of these results are doubtful; see the notes after them.", "values": {"plasma_frequency_eV": 5.9, "rms_fermi_velocity_1e5_m_per_s": 4.52, "resistivity_times_mean_free_path_1e-16_ohm_m2": 6.97, "lowest_plasma_frequency_eV": 5.04, "highest_plasma_frequency_eV": 6.99, "resistivity_times_mean_free_path_along_best_axis_1e-16_ohm_m2": 4.99, "resistivity_times_mean_free_path_along_worst_axis_1e-16_ohm_m2": 9.45}, "structure": {"cell": {"a": 6.552, "b": 9.321, "c": 9.258}, "sites": [["Ta", "2a", 0, 0, 0], ["Nb", "2c", 0.5, 0, 0.5], ["Nb", "2d", 0, 0, 0.5], ["Nb", "4e", 0.25, 0.25, 0], ["Nb", "4f", 0.25, 0.25, 0.5], ["Nb", "8n", 0, 0.2489, 0.2477], ["Nb", "8o", 0.2513, 0, 0.2456], ["Ir", "2b", 0.5, 0, 0]], "relaxed_in": "r²SCAN", "starting_structure": "a calculated one from the Alexandria database"}, "ground_state": {"method": "r²SCAN", "program": "dft", "energy_above_hull_meV_per_atom": 15, "magnetic_order": "none"}, "notes_on_the_results": {"notes": ["The plasma frequency is 6.99 eV along a, 5.48 along b and 5.04 along c, with a root mean square of 5.90. On their own k-mesh, these sums have 1.15 states per eV and atom at the Fermi level.", "The resistivity times λ is 4.99 × 10⁻¹⁶ Ω m² along a, 8.05 along b and 9.45 along c, with a harmonic mean of 6.97.", "A check of the slopes at some points suggests that the interpolation makes the plasma frequency about 5% too low."]}, "run_times": {"this_property": ["r²SCAN single point with band energies, 37 runs (16 atoms, 144 k-points): from 13 s (bands at 55 k-points) to 78 s (bands at 856 k-points) on 16 vCPUs (AMD EPYC), summing to 30 min.", "BoltzTraP2, band interpolation and Boltzmann transport, 5 runs (16 atoms, 18 bands): from 5 s (55 irreducible k-points) to 40 s (2,316 irreducible k-points) on 4 vCPUs (AMD EPYC), summing to 68 s.", "BoltzTraP2, band interpolation and Boltzmann transport, 2 runs (16 atoms, 18 bands): 2.4 min (6,203 irreducible k-points) and 12 min (12,844 irreducible k-points) on 32 vCPUs (AMD EPYC).", "Together these used 16 vCPU-hours."]}}